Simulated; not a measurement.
{"material": "P-62m TaN(10-11) on Fm-3m LaH₂(111)", "family": "joints between two conductors", "design": {"substrate": "LaH2", "film": "TaN", "fit": 1}, "method": "One abrupt interface between two stoichiometric slabs in vacuum, at 0 K, with the film strained to the substrate. Indices are on the axes of each space group's standard setting. Each crystal was relaxed beforehand in r²SCAN+rVV10 in VASP. The learned potential PET-MAD ranked its faces and endings, and with D3 chose the arrangement, and but for magnetic metals and some other magnets set the film's thinning and inner displacements and each slab's far face, which DFT holds as they are. r²SCAN+rVV10 in our DFT code (PAW, 480 eV, dipole correction) relaxed up to 6 Å on each side of the interface, and the same atoms of each slab alone, for up to three pairs of endings. The values are those of the pair with the highest work of separation less the cost of its two cuts, which is the potential's less what the bare slabs gain in DFT.", "check_against_measurements": {"summary": "The works were compared with published values for 30 pairs. The 6 pairs of solid elements, whose values rest on estimated surface energies, were 0.27 J/m² off (root mean square), but the 24 of a metal on a carbide, nitride or boride, mostly measured as liquid drops and then raised by 28% (the median by which the solid metals' calculated surface energies exceed their liquids' measured surface tensions), were 1.3 J/m² too high on average, and their differences hardly beat predicting none (1.15 against 1.26 J/m²). The work functions of 41 faces, nearly all of elements, were 0.31 eV off, and 0.11 eV too low on average. Works between other compounds, and the distance, are unchecked. About a fifth of the library was added after this comparison: most of its magnets, ordered alloys and semimetals, every crystal of over 24 atoms, and those with Pr, Nd or a noble gas.", "properties": {"work of separation": {"bar": "missed, with an error in a change of 1.18 J/m², against a bar of 0.45 and 1.44 for predicting no change", "least_change_taken_as_resolved": "1.45 J/m²"}, "contact potential": {"bar": "missed, with an error in a change of 0.41 eV, against a bar of 0.30 and 0.82 for predicting no change", "least_change_taken_as_resolved": "0.45 eV"}}}, "warnings": ["Nothing tests how far the two crystals would react in time, or whether this interface could be grown. Other faces, endings or oxygen contents can give very different values."], "caution": "Some of these results are doubtful; see the notes after them.", "substrate": {"formula": "LaH2", "space_group": "Fm-3m", "lattice_lengths_A": [5.651, 5.651, 5.651], "face": "(111)", "cells_in_the_ending": 1, "outer_planes_before_relaxing": "H, La at 0.8 Å, H at 1.6 Å", "on_the_relaxed_bare_face": "each element's outermost atom lies at a depth of 0.0 Å for H and 0.9 Å for La", "bare_work_function_eV": 2.58}, "film": {"formula": "TaN", "space_group": "P-62m", "lattice_lengths_A": [5.193, 5.193, 2.905], "face": "(10-11)", "cells_in_the_ending": 1, "outer_planes_before_relaxing": "N, Ta at 0.6 Å, TaN at 1.0 Å, Ta at 1.4 Å", "on_the_relaxed_bare_face": "each element's outermost atom lies at a depth of 0.0 Å for N and 0.6 Å for Ta", "note": "The lattice lengths are the unstrained crystal's, and the bare levels the strained film's.", "bare_work_function_eV": 4.06}, "fit": "5 cells of TaN(10-11) on 10 of LaH₂(111), with [10-1-2] along [2-31], in 138.3 Å² and 270 atoms; the film is strained by +2.9% and −3.3% in the plane and +0.4% along its normal", "values": {"work_of_separation_J_per_m2": 2.06, "shortest_distance_across_A": 1.88, "contact_potential_eV": 1.48}, "standard_errors": {}, "definitions": {"work_of_separation_J_per_m2": "The energy to part the interface into two relaxed slabs, with the film still strained.", "shortest_distance_across_A": "The shortest distance between an atom of the substrate and one of the film.", "contact_potential_eV": "The film's work function less the substrate's, on the bare faces that join."}, "search": ["the learned potential PET-MAD, with D3's dispersion, relaxed 32 placings, and has a work of separation of 2.12 J/m² for this one", "LaH₂ ends, before relaxing and in one cell of its face, in H, La at 0.8 Å, H at 1.6 Å", "TaN ends, before relaxing and in one cell of its face, in N, Ta at 0.6 Å, TaN at 1.0 Å, Ta at 1.4 Å"], "other_endings": [], "bonding": "shortest distance across 1.88 Å (Ta–H, the film's atom first); contacts within 1.17 times their covalent radii and 0.7 Å of both atoms' shortest: Ta–H 3.6 per nm² at 1.88–2.02 Å, N–La 9.4 per nm² at 2.38–3.11 Å, Ta–La 4.3 per nm² at 3.10–3.48 Å", "structure": {"cell_A": [[-1.998, 10.381, 0.0], [-11.987, -6.921, 0.0], [0.0, 0.0, 38.4]], "symbols": "H La H H La H H La H H La H H La H H La H H La H H La H H La H H La H H La H H La H H La H H La H H La H H La H H La H H La H H La H H La H H La H H La H H La H H La H H La H H La H H La H H La H H La H H La H H La H H La H H La H H La H H La H H La H H La H H La H H La H H La H N Ta Ta N Ta N N Ta Ta N Ta N N Ta Ta N Ta N N Ta Ta N Ta N N Ta Ta N Ta N N Ta Ta N Ta N N Ta Ta N Ta N N Ta Ta N Ta N N Ta Ta N Ta N N Ta Ta N Ta N N Ta Ta N Ta N N Ta Ta N Ta N N Ta Ta N Ta N N Ta Ta N Ta N N Ta Ta N Ta N N Ta Ta N Ta N N Ta Ta N Ta N N Ta Ta N Ta N N Ta Ta N Ta N N Ta Ta N Ta N N Ta Ta N Ta N N Ta Ta N Ta N N Ta Ta N Ta N N Ta Ta N Ta N N Ta Ta N Ta N", "substrate_atoms": 120, "positions_from_the_learned_potential_A": [[-9.99, -1.15, 7.11], [-9.99, -3.46, 8.0], [-8.0, -2.31, 8.72], [-9.99, -3.46, 10.34], [-7.99, -2.31, 11.19], [-9.99, -1.15, 12.01], [-7.99, -2.31, 13.64], [-9.97, -1.16, 14.5], [-9.98, -3.46, 15.26], [-9.97, -1.21, 17.0], [-10.08, -3.6, 17.81], [-7.82, -2.6, 18.49], [-11.99, 2.31, 7.11], [-11.99, -0.0, 8.0], [-10.0, 1.15, 8.72], [-11.99, 0.0, 10.34], [-9.99, 1.15, 11.19], [-11.99, 2.31, 12.01], [-9.99, 1.15, 13.64], [-11.96, 2.26, 14.42], [-11.94, -0.05, 15.34], [-11.75, 2.43, 16.7], [-12.1, -0.4, 18.1], [-11.58, 2.02, 18.6], [-6.0, -1.15, 7.11], [-7.99, 6.92, 8.0], [-4.01, -2.31, 8.72], [-5.99, -3.46, 10.34], [-5.99, 8.07, 11.19], [-5.99, -1.15, 12.01], [-4.0, -2.31, 13.64], [-6.0, -1.11, 14.45], [-6.0, -3.4, 15.11], [-5.97, -1.0, 16.92], [-5.79, -3.34, 17.52], [-5.83, 8.15, 16.38], [-8.0, 2.31, 7.11], [-7.99, -0.0, 8.0], [-6.0, 1.15, 8.72], [-7.99, 0.0, 10.34], [-5.99, 1.15, 11.19], [-7.99, 2.31, 12.01], [-5.99, 1.15, 13.64], [-8.01, 2.32, 14.52], [-7.99, 0.02, 15.37], [-8.19, 2.28, 17.02], [-7.92, -0.1, 18.14], [-6.3, 1.76, 18.58], [-8.0, -4.61, 7.11], [-9.99, 3.46, 8.0], [-8.0, 4.61, 8.72], [-9.99, 3.46, 10.34], [-7.99, 4.61, 11.19], [-7.99, -4.61, 12.01], [-7.99, 4.61, 13.64], [-9.96, 5.77, 14.47], [-10.01, 3.46, 15.26], [-7.99, -4.4, 16.88], [-10.05, 3.73, 17.73], [-8.1, 4.77, 16.44], [-4.0, 2.31, 7.11], [-4.0, -0.0, 8.0], [-2.01, 1.15, 8.72], [-4.0, 0.0, 10.34], [-2.0, 1.15, 11.19], [-4.0, 2.31, 12.01], [-2.0, 1.15, 13.64], [-4.04, 2.32, 14.44], [-3.99, 0.04, 15.22], [-4.23, 2.17, 16.85], [-3.74, -0.15, 17.76], [-1.82, 1.0, 17.67], [-6.0, 5.77, 7.11], [-5.99, 3.46, 8.0], [-4.01, 4.61, 8.72], [-5.99, 3.46, 10.34], [-3.99, 4.61, 11.19], [-5.99, 5.77, 12.01], [-4.0, 4.61, 13.64], [-5.99, 5.77, 14.4], [-6.03, 3.49, 15.31], [-5.86, 5.86, 16.76], [-6.28, 3.95, 17.98], [-4.03, 4.62, 18.48], [-11.99, -4.61, 7.11], [-2.0, 10.38, 8.0], [-10.0, -5.77, 8.72], [-0.0, 0.0, 10.34], [-11.98, 4.61, 11.19], [-11.99, -4.61, 12.01], [-9.99, -5.77, 13.64], [-11.97, -4.62, 14.4], [-13.98, 3.43, 15.18], [-12.08, -4.65, 16.78], [-13.76, 3.38, 17.64], [-9.97, -5.71, 16.81], [-2.0, 5.77, 7.11], [-2.0, 3.46, 8.0], [-12.0, -2.31, 8.72], [-2.0, 3.46, 10.34], [-11.98, -2.31, 11.19], [-2.0, 5.77, 12.01], [-11.99, -2.31, 13.64], [-1.96, 5.74, 14.44], [-2.0, 3.42, 15.12], [-1.93, 5.51, 16.86], [-2.25, 3.23, 17.53], [-12.27, -3.0, 18.54], [-2.0, -1.15, 7.11], [-4.0, 6.92, 8.0], [-2.01, 8.07, 8.72], [-4.0, 6.92, 10.34], [-2.0, 8.07, 11.19], [-2.0, -1.15, 12.01], [-2.0, 8.07, 13.64], [-2.03, -1.16, 14.4], [-3.95, 6.92, 15.04], [-3.77, 9.21, 16.8], [-3.86, 6.85, 17.48], [-1.75, 7.94, 17.1], [-4.98, 3.98, 31.29], [-5.64, 2.23, 30.69], [-7.84, -0.27, 30.44], [-9.85, -0.34, 30.5], [-8.48, 3.16, 30.04], [-7.14, 1.38, 29.46], [-4.67, 2.56, 28.91], [-5.36, 0.63, 28.38], [-5.99, 3.84, 28.0], [-8.01, 3.59, 27.98], [-8.18, 1.51, 27.58], [-6.84, -0.12, 27.01], [-9.58, 0.33, 26.48], [-8.68, 3.94, 25.94], [-5.7, 2.28, 25.54], [-7.73, 2.05, 25.52], [-7.91, -0.04, 25.14], [-4.97, 3.86, 24.55], [-9.3, -1.23, 24.05], [-8.41, 2.4, 23.51], [-5.45, 0.7, 23.1], [-7.48, 0.49, 23.11], [-6.02, 3.94, 22.62], [-4.67, 2.29, 22.16], [-7.47, 2.75, 21.62], [-8.23, 0.8, 21.12], [-10.33, -1.49, 20.73], [-5.59, 4.37, 20.53], [-5.81, 2.17, 20.36], [-9.8, 0.12, 19.68], [-3.38, 9.52, 31.29], [-4.04, 7.77, 30.69], [-6.24, 5.26, 30.44], [-8.25, 5.2, 30.5], [-4.88, -1.68, 30.04], [-5.54, 6.91, 29.46], [-3.07, 8.1, 28.91], [-3.76, 6.17, 28.38], [-2.4, -1.0, 28.0], [-4.41, -1.25, 27.98], [-6.58, 7.05, 27.58], [-5.24, 5.42, 27.01], [-7.98, 5.87, 26.48], [-5.08, -0.91, 25.94], [-4.1, 7.82, 25.54], [-6.13, 7.59, 25.52], [-6.31, 5.5, 25.11], [-3.37, 9.41, 24.57], [-7.7, 4.33, 24.02], [-4.78, -2.47, 23.46], [-3.84, 6.27, 23.06], [-5.86, 6.02, 23.01], [-2.43, -0.87, 22.68], [-3.09, 7.9, 22.16], [-3.83, -2.09, 21.56], [-6.5, 6.29, 20.9], [-8.74, 4.08, 20.69], [-1.96, -0.32, 20.58], [-4.12, 7.99, 20.34], [-8.11, 5.58, 19.5], [-11.77, -2.24, 31.29], [-12.43, -3.99, 30.69], [-2.64, 0.42, 30.44], [-4.65, 0.35, 30.5], [-3.28, 3.85, 30.04], [-1.94, 2.07, 29.46], [-11.46, -3.67, 28.91], [-12.15, -5.6, 28.38], [-12.78, -2.39, 28.0], [-2.81, 4.28, 27.98], [-2.99, 2.2, 27.58], [-1.64, 0.57, 27.01], [-4.39, 1.03, 26.48], [-3.48, 4.63, 25.94], [-12.49, -3.95, 25.54], [-2.54, 2.74, 25.52], [-2.72, 0.67, 25.12], [-11.76, -2.36, 24.56], [-4.1, -0.53, 24.02], [-3.21, 3.1, 23.46], [-12.22, -5.47, 23.08], [-2.25, 1.22, 23.06], [-12.84, -2.24, 22.66], [-11.49, -3.86, 22.11], [-2.28, 3.54, 21.52], [-2.92, 1.51, 21.0], [-5.27, -0.91, 20.71], [-12.33, -1.65, 20.63], [-12.51, -3.75, 20.28], [-4.49, 0.67, 19.86], [-10.17, 3.29, 31.29], [-10.83, 1.54, 30.69], [-13.03, -0.97, 30.44], [-3.06, 5.89, 30.5], [-13.67, 2.47, 30.04], [-12.33, 0.68, 29.46], [-9.86, 1.87, 28.91], [-10.55, -0.06, 28.38], [-11.19, 3.15, 28.0], [-13.2, 2.9, 27.98], [-13.38, 0.82, 27.58], [-12.03, -0.81, 27.01], [-2.79, 6.56, 26.48], [-13.87, 3.24, 25.94], [-10.89, 1.59, 25.54], [-12.93, 1.36, 25.52], [-13.11, -0.72, 25.13], [-10.16, 3.18, 24.58], [-2.53, 5.03, 24.01], [-13.6, 1.72, 23.5], [-10.63, 0.03, 23.13], [-12.65, -0.16, 23.09], [-11.22, 3.28, 22.68], [-9.92, 1.66, 22.2], [-12.67, 2.16, 21.6], [-13.34, 0.17, 21.07], [-3.57, 4.79, 20.47], [-10.72, 3.81, 20.57], [-10.97, 1.71, 20.33], [-2.74, 6.51, 19.65], [-6.57, -1.55, 31.29], [-7.23, -3.3, 30.69], [-11.43, 4.57, 30.44], [-11.45, -5.87, 30.5], [-10.08, -2.38, 30.04], [-8.73, -4.16, 29.46], [-6.27, -2.97, 28.91], [-8.95, 5.48, 28.38], [-7.59, -1.7, 28.0], [-9.6, -1.94, 27.98], [-9.78, -4.03, 27.58], [-10.43, 4.72, 27.01], [-11.18, -5.2, 26.48], [-10.28, -1.6, 25.94], [-7.29, -3.26, 25.54], [-9.33, -3.49, 25.52], [-11.5, 4.82, 25.13], [-6.55, -1.68, 24.56], [-12.9, 3.65, 24.03], [-10.0, -3.15, 23.49], [-9.0, 5.59, 23.06], [-9.03, -5.03, 23.07], [-7.64, -1.59, 22.67], [-6.26, -3.18, 22.07], [-9.03, -2.78, 21.64], [-9.7, -4.74, 21.01], [-11.97, -6.88, 20.73], [-7.3, -1.05, 20.58], [-7.42, -3.18, 20.28], [-11.24, -5.35, 19.62]], "relaxed_positions_A": [[-9.99, -1.15, 7.11], [-9.99, -3.46, 8.0], [-8.0, -2.31, 8.72], [-9.99, -3.46, 10.34], [-7.99, -2.31, 11.19], [-9.99, -1.15, 12.01], [-7.99, -2.31, 13.64], [-9.98, -1.16, 14.51], [-9.98, -3.45, 15.28], [-10.0, -1.2, 17.03], [-10.07, -3.59, 17.77], [-7.8, -2.59, 18.52], [-11.99, 2.31, 7.11], [-11.99, -0.0, 8.0], [-10.0, 1.15, 8.72], [-11.99, 0.0, 10.34], [-9.99, 1.15, 11.19], [-11.99, 2.31, 12.01], [-9.99, 1.15, 13.64], [-11.97, 2.25, 14.41], [-11.95, -0.05, 15.39], [-11.78, 2.5, 16.7], [-12.15, -0.46, 18.1], [-11.54, 2.03, 18.6], [-6.0, -1.15, 7.11], [-7.99, 6.92, 8.0], [-4.01, -2.31, 8.72], [-5.99, -3.46, 10.34], [-5.99, 8.07, 11.19], [-5.99, -1.15, 12.01], [-4.0, -2.31, 13.64], [-6.02, -1.12, 14.43], [-5.99, -3.41, 15.14], [-5.94, -0.99, 16.97], [-5.76, -3.33, 17.54], [-5.85, 8.2, 16.43], [-8.0, 2.31, 7.11], [-7.99, -0.0, 8.0], [-6.0, 1.15, 8.72], [-7.99, 0.0, 10.34], [-5.99, 1.15, 11.19], [-7.99, 2.31, 12.01], [-5.99, 1.15, 13.64], [-8.01, 2.32, 14.48], [-7.99, 0.03, 15.42], [-8.13, 2.26, 17.01], [-7.96, -0.13, 18.06], [-6.22, 1.73, 18.55], [-8.0, -4.61, 7.11], [-9.99, 3.46, 8.0], [-8.0, 4.61, 8.72], [-9.99, 3.46, 10.34], [-7.99, 4.61, 11.19], [-7.99, -4.61, 12.01], [-7.99, 4.61, 13.64], [-9.97, 5.79, 14.46], [-10.01, 3.46, 15.28], [-7.94, -4.41, 16.93], [-10.05, 3.66, 17.7], [-8.04, 4.72, 16.44], [-4.0, 2.31, 7.11], [-4.0, -0.0, 8.0], [-2.01, 1.15, 8.72], [-4.0, 0.0, 10.34], [-2.0, 1.15, 11.19], [-4.0, 2.31, 12.01], [-2.0, 1.15, 13.64], [-4.07, 2.34, 14.41], [-4.04, 0.07, 15.22], [-4.37, 2.33, 16.85], [-3.75, -0.04, 17.7], [-1.92, 1.04, 16.69], [-6.0, 5.77, 7.11], [-5.99, 3.46, 8.0], [-4.01, 4.61, 8.72], [-5.99, 3.46, 10.34], [-3.99, 4.61, 11.19], [-5.99, 5.77, 12.01], [-4.0, 4.61, 13.64], [-5.99, 5.76, 14.39], [-6.04, 3.48, 15.31], [-5.86, 5.9, 16.78], [-6.18, 3.88, 17.85], [-3.99, 4.61, 18.52], [-11.99, -4.61, 7.11], [-2.0, 10.38, 8.0], [-10.0, -5.77, 8.72], [-0.0, 0.0, 10.34], [-11.98, 4.61, 11.19], [-11.99, -4.61, 12.01], [-9.99, -5.77, 13.64], [-11.97, -4.61, 14.4], [-13.96, 3.43, 15.16], [-12.05, -4.58, 16.81], [-13.82, 3.42, 17.6], [-9.95, -5.7, 16.76], [-2.0, 5.77, 7.11], [-2.0, 3.46, 8.0], [-12.0, -2.31, 8.72], [-2.0, 3.46, 10.34], [-11.98, -2.31, 11.19], [-2.0, 5.77, 12.01], [-11.99, -2.31, 13.64], [-1.96, 5.75, 14.41], [-2.0, 3.44, 15.09], [-1.95, 5.51, 16.84], [-2.28, 3.26, 17.47], [-12.28, -3.02, 18.54], [-2.0, -1.15, 7.11], [-4.0, 6.92, 8.0], [-2.01, 8.07, 8.72], [-4.0, 6.92, 10.34], [-2.0, 8.07, 11.19], [-2.0, -1.15, 12.01], [-2.0, 8.07, 13.64], [-2.04, -1.13, 14.41], [-3.95, 6.94, 15.03], [-3.79, 9.19, 16.84], [-3.84, 6.86, 17.46], [-1.72, 7.97, 17.02], [-5.0, 3.94, 31.31], [-5.66, 2.19, 30.72], [-7.86, -0.32, 30.46], [-9.87, -0.38, 30.52], [-8.5, 3.12, 30.07], [-7.16, 1.33, 29.48], [-4.69, 2.52, 28.94], [-5.38, 0.59, 28.4], [-6.02, 3.8, 28.03], [-8.03, 3.55, 28.0], [-8.2, 1.47, 27.61], [-6.86, -0.16, 27.03], [-9.61, 0.29, 26.5], [-8.7, 3.89, 25.96], [-5.72, 2.24, 25.57], [-7.76, 2.01, 25.55], [-7.93, -0.08, 25.16], [-4.97, 3.83, 24.58], [-9.33, -1.26, 24.08], [-8.42, 2.36, 23.52], [-5.46, 0.7, 23.14], [-7.49, 0.46, 23.14], [-6.02, 3.9, 22.66], [-4.67, 2.27, 22.17], [-7.47, 2.74, 21.64], [-8.19, 0.79, 21.12], [-10.35, -1.51, 20.76], [-5.58, 4.35, 20.56], [-5.78, 2.16, 20.35], [-9.74, 0.12, 19.77], [-3.4, 9.48, 31.31], [-4.06, 7.73, 30.72], [-6.26, 5.22, 30.46], [-8.27, 5.16, 30.52], [-4.91, -1.73, 30.07], [-5.56, 6.87, 29.48], [-3.09, 8.06, 28.94], [-3.78, 6.13, 28.4], [-2.42, -1.05, 28.03], [-4.43, -1.29, 28.0], [-6.61, 7.0, 27.61], [-5.26, 5.37, 27.03], [-8.01, 5.83, 26.5], [-5.11, -0.95, 25.96], [-4.12, 7.77, 25.57], [-6.16, 7.55, 25.55], [-6.33, 5.46, 25.13], [-3.38, 9.37, 24.6], [-7.73, 4.28, 24.05], [-4.82, -2.51, 23.48], [-3.85, 6.24, 23.1], [-5.87, 5.98, 23.06], [-2.45, -0.93, 22.72], [-3.08, 7.86, 22.18], [-3.86, -2.12, 21.61], [-6.48, 6.27, 20.95], [-8.75, 4.08, 20.73], [-1.97, -0.37, 20.71], [-4.12, 7.95, 20.35], [-8.05, 5.61, 19.62], [-11.79, -2.29, 31.31], [-12.45, -4.04, 30.72], [-2.66, 0.38, 30.46], [-4.68, 0.31, 30.52], [-3.31, 3.81, 30.07], [-1.97, 2.03, 29.48], [-11.49, -3.71, 28.94], [-12.17, -5.64, 28.4], [-12.81, -2.43, 28.03], [-2.83, 4.24, 28.0], [-3.01, 2.16, 27.61], [-1.67, 0.53, 27.03], [-4.41, 0.98, 26.5], [-3.51, 4.59, 25.96], [-12.51, -3.99, 25.57], [-2.56, 2.7, 25.55], [-2.74, 0.62, 25.15], [-11.78, -2.4, 24.58], [-4.14, -0.57, 24.06], [-3.22, 3.06, 23.48], [-12.24, -5.49, 23.13], [-2.28, 1.17, 23.11], [-12.85, -2.29, 22.68], [-11.49, -3.91, 22.14], [-2.29, 3.49, 21.57], [-2.9, 1.47, 21.04], [-5.26, -0.89, 20.74], [-12.34, -1.7, 20.67], [-12.53, -3.81, 20.27], [-4.44, 0.67, 19.86], [-10.2, 3.25, 31.31], [-10.86, 1.5, 30.72], [-13.05, -1.01, 30.46], [-3.08, 5.85, 30.52], [-13.7, 2.43, 30.07], [-12.36, 0.64, 29.48], [-9.89, 1.83, 28.94], [-10.58, -0.1, 28.4], [-11.21, 3.11, 28.03], [-13.22, 2.86, 28.0], [-13.4, 0.77, 27.61], [-12.06, -0.86, 27.03], [-2.81, 6.52, 26.5], [-13.9, 3.2, 25.96], [-10.92, 1.55, 25.57], [-12.95, 1.32, 25.55], [-13.12, -0.77, 25.15], [-10.17, 3.14, 24.6], [-2.55, 4.98, 24.05], [-13.61, 1.68, 23.52], [-10.64, 0.02, 23.16], [-12.66, -0.22, 23.13], [-11.23, 3.24, 22.71], [-9.9, 1.63, 22.2], [-12.67, 2.12, 21.65], [-13.33, 0.15, 21.09], [-3.56, 4.75, 20.5], [-10.73, 3.77, 20.64], [-10.97, 1.65, 20.35], [-2.74, 6.48, 19.68], [-6.6, -1.59, 31.31], [-7.26, -3.34, 30.72], [-11.46, 4.53, 30.46], [-11.47, -5.92, 30.52], [-10.1, -2.42, 30.07], [-8.76, -4.2, 29.48], [-6.29, -3.02, 28.94], [-8.98, 5.43, 28.4], [-7.61, -1.74, 28.03], [-9.63, -1.99, 28.0], [-9.8, -4.07, 27.61], [-10.46, 4.68, 27.03], [-11.2, -5.24, 26.5], [-10.3, -1.64, 25.96], [-7.32, -3.3, 25.57], [-9.35, -3.53, 25.55], [-11.52, 4.77, 25.15], [-6.57, -1.71, 24.59], [-12.93, 3.6, 24.07], [-10.03, -3.19, 23.51], [-9.02, 5.57, 23.11], [-9.06, -5.07, 23.11], [-7.65, -1.63, 22.71], [-6.27, -3.23, 22.11], [-9.06, -2.8, 21.67], [-9.69, -4.76, 21.03], [-11.98, -6.92, 20.78], [-7.27, -1.08, 20.66], [-7.42, -3.19, 20.3], [-11.2, -5.39, 19.67]], "largest_force_eV_per_A": 0.078}, "notes_on_the_results": {"warnings": ["The joined cell has rearranged, moving an atom of H in LaH₂ by 2.1 Å, and another search could end elsewhere."]}, "run_times": ["structure search with the learned potential PET-MAD and D3 (270 atoms): 622 s on 16 vCPUs (AMD EPYC).", "r²SCAN+rVV10 relaxation of a slab in our DFT code, 3 runs (120 to 270 atoms): 102 to 2,048 s each on 16 vCPUs (Intel Xeon).", "r²SCAN+rVV10 single point of a slab in our DFT code (270 atoms): 611 s on 60 vCPUs (Intel Xeon).", "r²SCAN+rVV10 single point of a slab in our DFT code, 2 runs (120 to 150 atoms): 79 to 430 s each on 16 vCPUs (Intel Xeon)."]}